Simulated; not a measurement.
{"formula": "GaO", "space_group": "Imm2", "property": "surface energy and band edges", "of": {"face": "(0 1 0)", "termination": "Ga, with 2 O at 0.82 Å beneath it as cut"}, "method": {"name": "r²SCAN on a slab, with HSE06 for the band edges that are marked so", "program": "dft", "known_error": "In our tests on ten faces, ionisation energies were on average 0.4 eV off in HSE06 and 0.8 in r²SCAN, and up to 1.1 and 1.7 too low (MgO), and seven faces' affinities 0.3 and 0.4 eV off on average, and up to 0.9 and 1.2; the surface energy is untested."}, "notes": ["The band edges are the crystal's own, and leave out the face's states in the gap.", "The cut breaks 6.7 Ga–Ga (2.43 Å) bonds per nm², for the two new faces together.", "The slab is bare and stoichiometric. A learned potential (PET-OMat) chose its cut and starting positions, from which r²SCAN relaxed it, with its middle held. A reconstruction may have been missed.", "The remaining notes are on the crystal's structure and ground state.", "The crystal lies 37 meV per atom above another structure of this formula, one from our own calculations in space group Pbca.", "The gap in r²SCAN is typically 20 to 30% too narrow, by our tests."], "values": {"surface_energy_J_per_m2": 1.32, "ionisation_energy_eV": 6.22, "electron_affinity_eV": 4.13, "ionisation_energy_hse06_eV": 6.65, "electron_affinity_hse06_eV": 3.83, "gap_at_face_eV": 1.42, "filled_surface_states_above_valence_top_eV": 0.67, "tensile_surface_stress_averaged_over_directions_N_per_m": -1.1, "outer_atoms_move_out_from_slab_middle_A": {"Ga": {"least": -0.56, "greatest": 0.49}}}, "structure": {"cell": {"a": 3.082, "b": 8.15, "c": 4.87}, "sites": [["Ga", "4d", 0, 0.1488, 0], ["O", "4d", 0, 0.2507, 0.3504]], "relaxed_in": "r²SCAN", "starting_structure": "a calculated one from the Alexandria database", "slab": {"atoms": 48, "thickness_A": 24.4, "surface_cell": {"a": 4.87, "b": 6.16, "gamma": 90.0}}}, "ground_state": {"method": "r²SCAN", "program": "dft", "energy_above_hull_meV_per_atom": 37, "magnetic_order": "none"}, "notes_on_the_results": {"notes": ["Relaxing doubles the face's cell.", "Another cut of this face gives 1.34 J/m²."]}, "run_times": {"this_property": ["The learned potential PET-OMat, first guess at the structure, which DFT may not use (4 atoms): 11 s on 4 vCPUs (AMD EPYC).", "The learned potential PET-OMat, screening and relaxations of candidate slabs, 4 runs (at most 128 atoms): from 25 s (1 face) to 3.1 min (13 faces) on 16 vCPUs (AMD EPYC), summing to 5.3 min.", "r²SCAN relaxation in a fixed cell, 2 runs (cell with vacuum): 26 s (20 atoms, 16 k-points, 5 steps) and 95 s (48 atoms, 6 k-points, 6 steps) on 4 vCPUs (Intel Xeon).", "r²SCAN single point, 3 runs: from 7 s (4 atoms, 225 k-points) to 31 s (20 atoms, 25 k-points, cell with vacuum) on 4 vCPUs, summing to 63 s.", "r²SCAN single point (48 atoms, 20 k-points, cell with vacuum): 50 s on 16 vCPUs (Intel Xeon).", "r²SCAN relaxation in a fixed cell, 4 runs (cell with vacuum): from 16 s (28 atoms, 16 k-points, 5 steps) to 63 s (72 atoms, 12 k-points, 5 steps) on 16 vCPUs (AMD EPYC), summing to 2.4 min.", "r²SCAN relaxation in a fixed cell, 2 runs (cell with vacuum): 20 s (16 atoms, 24 k-points, 4 steps) and 1.8 min (32 atoms, 12 k-points, 12 steps) on 4 vCPUs (Intel Xeon 6975P-C).", "r²SCAN single point, 14 runs: from 8 s (8 atoms, 120 k-points) to 57 s (4 atoms, 3,168 k-points) on 4 vCPUs, summing to 5.1 min.", "r²SCAN single point, 10 runs: from 18 s (24 atoms, 49 k-points, cell with vacuum) to 2.2 min (48 atoms, 99 k-points, cell with vacuum) on 16 vCPUs (AMD EPYC), summing to 9.1 min.", "r²SCAN single point with band energies, 4 runs (cell with vacuum): from 21 s (24 atoms, 35 k-points, bands at 37 k-points) to 89 s (72 atoms, 20 k-points, bands at 16 k-points) on 16 vCPUs (AMD EPYC), summing to 3.0 min.", "r²SCAN single point with band energies (4 atoms, 135 k-points, bands at 1 k-point): 6 s on 4 vCPUs (AMD EPYC).", "HSE06 single point with band energies (4 atoms, 135 k-points, bands at 2 k-points): 9 s on 16 vCPUs (AMD EPYC).", "HSE06 single point, 4 runs (cell with vacuum): from 17 s (16 atoms, 12 k-points) to 99 s (48 atoms, 6 k-points) on 16 vCPUs (AMD EPYC), summing to 2.9 min.", "Together these used 7.0 vCPU-hours.", "These runs were for 6 cuts of its faces together."]}}